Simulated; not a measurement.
{"formula": "K2SrCeTe4", "space_group": "P2/m", "property": "electric field gradients and quadrupole couplings", "method": {"name": "r²SCAN+rVV10", "program": "dft", "known_error": "In our tests on 74 crystals, 83 quadrupole couplings of various elements lay typically 10% from the measured ones, and within 25% four times in five, though small ones can be far off."}, "notes": ["The gradients are for atoms at rest. Vzz is the tensor's principal value of largest size. A coupling is the size of eQVzz/h, for the isotope's tabulated quadrupole moment Q (Stone, IAEA, INDC(NDS)-0833, 2021). A site's number counts its element's sites in the structure's order.", "Spin–orbit coupling is left out, which can move the gradients at and beside Ce and Te. In our tests it moved some heavy elements' by next to nothing, and Bi's in Bi₂Se₃ by over half.", "The remaining notes are on the crystal's structure and ground state.", "r²SCAN leaves the 4f electron of trivalent Ce at the Fermi level, which can make an insulator a metal. A partly filled 4f shell has several states in r²SCAN, and a calculation can end in one that is up to 0.1 eV per atom above the lowest.", "Without spin–orbit coupling, a narrow gap in r²SCAN+rVV10 of a compound of Sb, Te, Hg or Tl can be too wide as well as too narrow.", "With spin–orbit coupling a gap in r²SCAN+rVV10 is usually too narrow, so it needn't be nearer the real one than the gap without."], "caution": "Some of these results are doubtful; see the notes after them.", "structure": {"cell": {"a": 8.055, "b": 4.659, "c": 8.475, "beta": 108.25}, "sites": [["K", "1a", 0, 0, 0], ["K", "1e", 0.5, 0.5, 0], ["Sr", "1f", 0, 0.5, 0.5], ["Ce", "1g", 0.5, 0, 0.5], ["Te", "2m", 0.2608, 0, 0.7191], ["Te", "2n", 0.2786, 0.5, 0.2864]], "relaxed_in": "r²SCAN+rVV10", "starting_structure": "a calculated one from the Alexandria database"}, "values": {"sites": {"K1": {"Vzz_1e21_V_per_m2": -0.53, "asymmetry": 0.85, "Vzz_axis": "at 50° to its shortest bond (to Te)", "isotope": "39K", "quadrupole_coupling_size_MHz": 0.777, "highest_NQR_line_MHz": 0.433}, "K2": {"Vzz_1e21_V_per_m2": -0.81, "asymmetry": 0.64, "Vzz_axis": "at 48° to its shortest bond (to Te)", "isotope": "39K", "quadrupole_coupling_size_MHz": 1.18, "highest_NQR_line_MHz": 0.629}, "Sr": {"Vzz_1e21_V_per_m2": 1.63, "asymmetry": 0.53, "isotope": "87Sr", "quadrupole_coupling_size_MHz": 12.0, "highest_NQR_line_MHz": 1.95}, "Ce": {"Vzz_1e21_V_per_m2": null}, "Te1": {"Vzz_1e21_V_per_m2": 5.5, "asymmetry": 0.46}, "Te2": {"Vzz_1e21_V_per_m2": -7.51, "asymmetry": 0.04}}}, "ground_state": {"method": "r²SCAN+rVV10", "program": "dft", "energy_above_hull_meV_per_atom": 43, "magnetic_order": "none"}, "notes_on_the_results": {"notes": ["In 10²¹ V/m², Vzz comes out as −6.63 (asymmetry 0.82) at Ce. That isn't given as a value, since the f shell may be partly filled, and this calculation can't be relied on for which of its orbitals are filled.", "Where the asymmetry is near 1, Vzz's sign and axis say little.", "The remaining notes are on the crystal's structure and ground state.", "Its Ce comes out tetravalent, with no moment, which is doubtful in a compound without N, O, F or Cl: in our tests Ce was trivalent in all 30 such compounds that had a gap and a measured structure, though most of their formulas ask for that. So the real crystal, if it exists, may have moments on Ce, and then a narrower gap or none, whatever the method's usual error."]}, "run_times": {"this_property": ["r²SCAN+rVV10 single point with electric field gradients (8 atoms, 140 k-points): 95 s on 4 vCPUs (Intel Xeon)."]}}